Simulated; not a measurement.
{"material": "amorphous SiO₂/largely crystalline HfO₂ with an oxide layer of 75% W and 25% Ce", "family": "dipole layers between amorphous silica and largely crystalline hafnia", "design": {"dopant": "W", "codopant": "Ce", "share": 25}, "added_cations_1e14_per_cm2": {"Ce": 1.81, "W": 5.44}, "method": "Learned potentials made this structure. NEP89 quenched the two films, and PET-MAD relaxed them, and then, with every mass set to 25 u, melted the middle of the stack at 5000 K, held it at 3200 K for 4.5 ps, cooled it to 1400 K in 9 ps and then to 100 K, and relaxed it. r²SCAN at 500 eV (PAW, Γ point, dipole correction) then relaxed it for up to 12 steps, towards 0.12 eV/Å. Atoms tagged 0 stayed where the potentials put them, and those tagged 2 moved as one body. The undoped stacks' and crystalline oxides' values were calculated beforehand in the DFT code, with the same PAW files. A threshold shift is the vacuum step of a blank, which is the same stack with a layer of HfO₂, less this stack's.", "check_against_measurements": "This method missed its check: for six elements, differences between mean shifts were 0.32 V off, where 0.25 was allowed and predicting no change gives 0.44. That supports a large change's direction, and not its size. The other quantities are unchecked. No measured shift was compared for Ce. No measured shift was compared for W.", "limits": "There is no silicon channel, gate metal or fixed charge, and the layer was put at the interface by hand. The potentials have no explicit long-range electrostatics. PET-MAD's energies favour large dipoles more than r²SCAN's do, so it probably exaggerates differences between layers. The slab's free faces can set its gap. The melt's height is fixed by an assumed volume for each oxide, which the added thickness mostly repeats.", "note": "This is one small glass. Its step scatters from glass to glass by 0.6 to 1.2 V, depending on the layer, so only the mean of many is a prediction. A state's shares are as the DFT code divides it among the atoms, and another division would give other shares.", "zero_of_the_shifts": "The blank only adds HfO₂ to HfO₂, which should shift nothing, yet its vacuum step lies 0.26 ± 0.05 V from that of the stack with no layer, for an unknown cause. So the zero of these shifts is unsure by about that much, and those from the blank were mostly more negative than the measured ones.", "threshold_shift_of_all_cells_V": {"mean": -0.38, "standard_error": 0.066, "cells": 123, "mean_from_the_stack_with_no_layer": -0.108}, "r2SCAN": {"vacuum_step_hafnia_less_silica_eV": -2.375, "slab_gap_eV": 0.68, "highest_filled_state_shares": {"O": 0.93, "Si": 0.03, "Hf": 0.0, "W": 0.0, "Ce": 0.03}, "lowest_empty_state_shares": {"O": 0.05, "Si": 0.0, "Hf": 0.0, "W": 0.0, "Ce": 0.94}, "threshold_shift_V": 0.767, "largest_force_left_eV_per_angstrom": 0.105, "dopants": {"Ce": {"effective_coordination_number": 5.66, "oxygen_bond_angstrom": 2.27, "share_of_its_oxygens_on_Si": 0.42, "share_of_its_oxygens_on_Hf": 0.5}, "W": {"effective_coordination_number": 4.31, "oxygen_bond_angstrom": 1.82, "share_of_its_oxygens_on_Si": 0.28, "share_of_its_oxygens_on_Hf": 0.55}}, "Si_O_Si_bridges": 38, "oxygens_on_one_Si": 20, "O_O_bonds": 0}, "structure_from_the_learned_potentials": {"cell_angstrom": [10.5, 10.5, 30.0], "elements": "O O O Si O Si O Si O O O Si Si O Si O Si O O Si O O O Si Si O O O Si Si O Si O Si O Si O Si O Si O O Si O Si O O O O Si O O O O O O O O O O Si O Si O Si O O O O O Si O Hf Hf O Hf O O O O O O Hf O Hf Hf O Hf O Hf O O O O O Hf Hf Hf O O Hf O Hf O O O O Hf Hf O O O Hf O O O Hf O O Hf O O O Hf O O O O O O Hf O Hf O O O Hf O O Hf O O Hf O W W O O O W W Ce O O O O O O O O O O O O O O O W O O Ce O W O", "tags": "111010011010001111101001000000111001010101100100101101010011110010001110222112122122121111221112111212121121212122121122212221212111212212121221111111111111111111111111111111", "positions_angstrom": [[2.165, 5.549, 9.513], [2.932, 1.086, 11.677], [4.485, 0.294, 9.608], [3.048, 6.274, 8.292], [5.809, 6.134, 9.922], [3.704, 4.766, 5.826], [3.866, 1.414, 7.337], [4.146, 0.154, 11.184], [9.436, 9.299, 18.922], [5.513, 8.206, 5.212], [7.518, 5.236, 12.147], [8.765, 9.824, 6.144], [5.03, 0.634, 8.154], [2.208, 0.648, 5.388], [2.714, 7.934, 11.167], [5.306, 3.119, 12.564], [5.766, 7.351, 8.863], [8.493, 7.168, 10.856], [8.634, 1.602, 9.627], [8.962, 6.721, 6.336], [7.517, 7.334, 18.835], [8.94, 5.704, 7.615], [10.147, 10.12, 5.3], [1.436, 7.565, 13.921], [7.987, 1.631, 8.131], [7.657, 6.452, 5.365], [0.04, 3.918, 8.773], [5.44, 9.821, 7.262], [5.764, 9.775, 5.655], [8.961, 4.293, 8.412], [3.63, 6.598, 11.4], [8.631, 5.563, 10.998], [0.42, 0.185, 9.765], [3.611, 1.467, 5.736], [2.461, 5.691, 5.224], [0.353, 4.109, 20.227], [8.666, 0.412, 7.334], [9.584, 0.676, 10.585], [1.766, 6.825, 7.47], [0.711, 9.302, 8.967], [6.324, 6.992, 7.409], [8.136, 4.596, 9.759], [2.898, 4.787, 14.449], [6.371, 1.542, 8.204], [6.106, 6.777, 5.804], [8.641, 9.859, 10.903], [8.414, 3.063, 7.482], [5.112, 5.533, 5.4], [1.84, 8.433, 9.827], [1.471, 6.856, 5.861], [6.874, 8.494, 9.374], [9.779, 8.496, 9.051], [4.819, 0.511, 5.06], [10.268, 5.321, 11.004], [8.879, 8.308, 6.741], [2.003, 6.164, 14.557], [3.632, 4.993, 7.447], [3.628, 3.132, 5.414], [7.423, 1.83, 13.749], [10.184, 1.458, 11.857], [8.428, 8.517, 10.001], [4.758, 7.808, 15.107], [1.202, 9.896, 5.807], [1.726, 8.403, 5.327], [5.064, 9.358, 15.684], [1.096, 9.805, 7.411], [4.09, 7.516, 8.49], [7.354, 10.024, 5.328], [5.673, 10.333, 14.591], [1.582, 3.466, 10.925], [0.908, 4.6, 10.017], [10.402, 6.494, 5.594], [4.068, 9.393, 24.506], [9.324, 9.388, 24.518], [5.214, 0.64, 24.94], [0.679, 7.408, 19.471], [1.653, 4.299, 21.259], [0.288, 2.388, 23.122], [5.109, 3.962, 17.976], [5.54, 5.892, 23.121], [5.21, 4.143, 24.935], [1.714, 7.638, 21.301], [4.064, 5.89, 24.505], [8.07, 2.388, 22.935], [5.35, 0.68, 19.645], [1.405, 0.64, 23.404], [10.344, 7.312, 14.262], [7.94, 8.84, 17.552], [6.863, 9.714, 19.282], [5.521, 7.915, 19.228], [0.291, 9.39, 23.123], [8.065, 5.892, 22.934], [4.234, 7.82, 20.922], [6.895, 4.125, 21.313], [9.509, 3.757, 21.064], [1.4, 7.639, 23.4], [4.082, 2.508, 16.883], [2.821, 2.36, 20.719], [1.041, 2.83, 19.456], [2.774, 0.645, 24.879], [2.945, 9.436, 20.804], [10.467, 7.634, 24.933], [3.314, 5.984, 20.866], [5.21, 7.64, 24.937], [6.012, 8.989, 16.981], [6.84, 0.637, 21.303], [8.028, 0.64, 24.897], [1.486, 2.167, 12.372], [4.065, 2.39, 24.508], [5.229, 5.964, 19.87], [2.813, 5.887, 22.917], [2.277, 6.218, 19.261], [1.401, 4.138, 23.401], [2.819, 9.401, 22.918], [10.247, 5.499, 19.612], [5.545, 9.393, 23.126], [8.276, 6.017, 20.68], [5.72, 1.27, 17.474], [2.77, 4.141, 24.874], [9.322, 2.386, 24.518], [0.285, 5.887, 23.118], [7.476, 4.89, 19.085], [8.025, 7.641, 24.891], [6.656, 4.141, 23.417], [10.467, 4.137, 24.936], [0.505, 10.268, 16.739], [2.818, 2.388, 22.917], [5.467, 0.511, 12.053], [2.771, 7.642, 24.869], [1.606, 0.676, 21.124], [8.277, 9.302, 20.779], [3.441, 4.564, 16.054], [9.319, 5.886, 24.517], [6.962, 7.637, 21.252], [8.024, 4.139, 24.891], [8.074, 9.398, 22.935], [8.206, 2.203, 20.849], [10.471, 0.637, 24.938], [9.399, 0.555, 20.867], [6.66, 0.641, 23.421], [3.655, 10.016, 16.212], [5.544, 2.39, 23.127], [6.655, 7.641, 23.418], [4.227, 3.947, 20.724], [1.894, 0.064, 15.678], [7.548, 1.771, 17.505], [4.281, 9.547, 19.176], [3.729, 1.901, 18.965], [9.732, 4.956, 15.959], [4.78, 6.145, 15.962], [5.864, 4.266, 19.574], [5.375, 5.3, 11.822], [6.365, 5.588, 15.987], [4.579, 6.87, 17.599], [3.776, 9.118, 11.463], [1.59, 9.26, 19.268], [8.298, 7.482, 16.098], [2.305, 1.665, 16.603], [8.208, 0.279, 16.769], [9.529, 7.612, 20.833], [4.81, 2.26, 15.076], [0.285, 7.213, 17.358], [2.191, 3.576, 13.739], [4.103, 0.715, 21.183], [1.877, 8.819, 14.829], [1.593, 7.853, 12.368], [6.642, 2.382, 19.428], [5.758, 1.629, 13.551], [1.436, 0.888, 14.188], [8.946, 2.01, 18.761], [0.316, 0.553, 19.025], [4.36, 5.411, 14.006], [9.872, 6.648, 15.922], [7.661, 3.038, 16.406]]}, "structure_after_r2SCAN": {"cell_angstrom": [10.5, 10.5, 30.0], "elements": "O O O Si O Si O Si O O O Si Si O Si O Si O O Si O O O Si Si O O O Si Si O Si O Si O Si O Si O Si O O Si O Si O O O O Si O O O O O O O O O O Si O Si O Si O O O O O Si O Hf Hf O Hf O O O O O O Hf O Hf Hf O Hf O Hf O O O O O Hf Hf Hf O O Hf O Hf O O O O Hf Hf O O O Hf O O O Hf O O Hf O O O Hf O O O O O O Hf O Hf O O O Hf O O Hf O O Hf O W W O O O W W Ce O O O O O O O O O O O O O O O W O O Ce O W O", "tags": "111010011010001111101001000000111001010101100100101101010011110010001110222112122122121111221112111212121121212122121122212221212111212212121221111111111111111111111111111111", "positions_angstrom": [[2.155, 5.587, 9.515], [2.951, 1.168, 11.77], [4.432, 0.328, 9.598], [3.048, 6.274, 8.292], [5.809, 6.166, 9.916], [3.704, 4.766, 5.826], [3.866, 1.414, 7.337], [4.134, 0.245, 11.177], [9.048, 9.633, 18.762], [5.513, 8.206, 5.212], [7.526, 5.269, 12.156], [8.765, 9.824, 6.144], [5.03, 0.634, 8.154], [2.208, 0.648, 5.388], [2.692, 8.073, 11.149], [5.1, 3.317, 12.47], [5.761, 7.378, 8.844], [8.503, 7.175, 10.839], [8.602, 1.623, 9.63], [8.962, 6.721, 6.336], [7.123, 7.719, 18.636], [8.94, 5.704, 7.615], [10.147, 10.12, 5.3], [1.126, 7.758, 13.792], [7.987, 1.631, 8.131], [7.657, 6.452, 5.365], [0.04, 3.918, 8.773], [5.44, 9.821, 7.262], [5.764, 9.775, 5.655], [8.961, 4.293, 8.412], [3.565, 6.726, 11.37], [8.632, 5.569, 10.992], [0.399, 0.225, 9.756], [3.611, 1.467, 5.736], [2.461, 5.691, 5.224], [-0.13, 4.538, 19.978], [8.666, 0.412, 7.334], [9.553, 0.696, 10.565], [1.766, 6.825, 7.47], [0.704, 9.345, 8.951], [6.324, 6.992, 7.409], [8.137, 4.599, 9.762], [2.56, 4.992, 14.31], [6.371, 1.542, 8.204], [6.106, 6.777, 5.804], [8.639, 9.867, 10.895], [8.414, 3.063, 7.482], [5.112, 5.533, 5.4], [1.88, 8.532, 9.783], [1.471, 6.856, 5.861], [6.876, 8.51, 9.365], [9.793, 8.512, 9.054], [4.819, 0.511, 5.06], [10.276, 5.321, 11.003], [8.879, 8.308, 6.741], [1.662, 6.352, 14.416], [3.632, 4.993, 7.447], [3.628, 3.132, 5.414], [7.131, 2.082, 13.854], [10.119, 1.521, 11.824], [8.432, 8.526, 9.987], [4.41, 8.046, 14.912], [1.202, 9.896, 5.807], [1.726, 8.403, 5.327], [4.685, 9.57, 15.539], [1.096, 9.805, 7.411], [4.09, 7.516, 8.49], [7.354, 10.024, 5.328], [5.33, 10.554, 14.481], [1.616, 3.465, 10.821], [0.906, 4.627, 9.983], [10.402, 6.494, 5.594], [3.571, 9.815, 24.273], [8.828, 9.81, 24.285], [4.718, 1.062, 24.707], [0.172, 7.86, 19.239], [1.151, 4.734, 21.025], [-0.208, 2.81, 22.889], [4.679, 4.32, 17.751], [5.043, 6.314, 22.888], [4.714, 4.564, 24.702], [1.231, 8.061, 21.064], [3.567, 6.311, 24.272], [7.574, 2.81, 22.702], [4.904, 1.073, 19.459], [0.909, 1.062, 23.171], [10.003, 7.51, 13.963], [7.582, 9.206, 17.34], [6.47, 10.13, 19.063], [5.098, 8.307, 18.974], [-0.206, 9.811, 22.89], [7.569, 6.313, 22.702], [3.761, 8.226, 20.687], [6.413, 4.533, 21.087], [9.021, 4.197, 20.823], [0.904, 8.06, 23.167], [3.634, 2.819, 16.677], [2.353, 2.784, 20.491], [0.566, 3.254, 19.221], [2.278, 1.066, 24.646], [2.496, 9.839, 20.572], [9.971, 8.056, 24.7], [2.814, 6.418, 20.618], [4.713, 8.062, 24.704], [5.61, 9.26, 16.865], [6.362, 1.062, 21.085], [7.532, 1.062, 24.664], [1.412, 2.244, 12.292], [3.568, 2.811, 24.275], [4.765, 6.374, 19.651], [2.317, 6.308, 22.684], [1.78, 6.662, 19.017], [0.905, 4.56, 23.168], [2.323, 9.822, 22.685], [9.761, 5.932, 19.371], [5.049, 9.814, 22.894], [7.813, 6.424, 20.448], [5.285, 1.607, 17.302], [2.274, 4.563, 24.641], [8.826, 2.807, 24.285], [-0.211, 6.309, 22.885], [6.988, 5.296, 18.85], [7.528, 8.062, 24.658], [6.159, 4.562, 23.184], [9.971, 4.558, 24.703], [0.044, 10.532, 16.608], [2.321, 2.809, 22.684], [5.479, 0.704, 11.968], [2.275, 8.064, 24.636], [1.116, 1.098, 20.862], [7.827, 9.696, 20.576], [3.031, 4.795, 15.93], [8.823, 6.308, 24.284], [6.486, 8.057, 21.016], [7.528, 4.561, 24.658], [7.578, 9.819, 22.702], [7.739, 2.62, 20.629], [9.975, 1.059, 24.705], [8.93, 0.965, 20.647], [6.163, 1.063, 23.188], [3.276, 10.19, 16.082], [5.048, 2.812, 22.894], [6.158, 8.063, 23.185], [3.733, 4.374, 20.496], [1.508, 0.224, 15.604], [7.092, 2.146, 17.33], [3.862, 9.948, 18.972], [3.29, 2.308, 18.781], [9.086, 5.383, 15.747], [4.414, 6.395, 15.802], [5.384, 4.673, 19.356], [5.349, 5.445, 11.83], [6.03, 5.927, 15.847], [4.152, 7.193, 17.396], [3.779, 9.22, 11.51], [1.156, 9.687, 19.035], [7.835, 7.996, 15.734], [1.91, 1.833, 16.532], [7.806, 0.658, 16.616], [9.066, 8.006, 20.666], [4.398, 2.471, 14.906], [-0.289, 7.616, 17.12], [1.899, 3.741, 13.636], [3.618, 1.124, 20.981], [1.438, 8.959, 14.823], [1.51, 8.079, 12.296], [6.186, 2.783, 19.214], [5.505, 1.825, 13.483], [1.161, 1.03, 14.097], [8.502, 2.427, 18.576], [-0.148, 0.97, 18.809], [4.045, 5.595, 13.923], [9.362, 7.052, 15.639], [7.204, 3.405, 16.226]]}, "run_times": ["melt and quench of 2 cells with the learned potential PET-MAD, 64 runs (174 atoms): 2,205 to 5,605 s each on 4 vCPUs (AMD EPYC, Intel Xeon).", "r²SCAN relaxation, 128 runs (174 atoms): 479 to 16,549 s each on 16 vCPUs (AMD EPYC, Intel Xeon).", "HSE06 single point, 4 runs (174 atoms): 662 to 1,140 s each on 16 vCPUs (AMD EPYC, Intel Xeon)."]}